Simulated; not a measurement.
{"formula": "Sr4SnSbO", "space_group": "Cmcm", "property": "Mössbauer parameters", "of": {"nucleus": "121Sb"}, "method": {"name": "r²SCAN+rVV10", "program": "dft", "known_error": "In our tests its isomer shifts missed 16 measured ones by 0.5 mm/s on average, and its quadrupole couplings missed 83 measured ones of various elements, three of them Sb's, by 10% in the median."}, "notes": ["The parameters are for atoms at rest. Velocities are for the γ ray of 37.13 keV. The coupling is eQVzz, for the ground level's tabulated quadrupole moment Q of −543 mb (Stone, IAEA, INDC(NDS)-0833, 2021).", "The hyperfine field rests on the calculated magnetic order, leaves out its orbital and dipolar parts, and isn't given as a value. At Sb in Pd₂MnSb it was 15% too large (Phys. Rev. C 13, OSTI 7362589).", "The isomer shift is against InSb, from the density at the nucleus by a straight line that is fitted to the measured shifts of 16 sites. In our tests that line put InSb itself at +0.47 mm/s, and not at zero. How well it ranks similar crystals hasn't been tested.", "Spin–orbit coupling is left out, which can move the gradients at and beside Sn and Sb. In our tests it moved some heavy elements' by next to nothing, and Bi's in Bi₂Se₃ by over half.", "The gradients are those of the magnetic state, whose order, uneven filling of the orbitals or slight distortion can give a site a gradient or an asymmetry that the structure's symmetry forbids.", "Where the asymmetry is near 1, the signs and Vzz's axis say little."], "caution": "Some of these results are doubtful; see the notes after them.", "structure": {"cell": {"a": 7.089, "b": 17.127, "c": 7.068}, "sites": [["Sr", "4c", 0, 0.0805, 0.25], ["Sr", "4c", 0, 0.4137, 0.25], ["Sr", "8d", 0.25, 0.25, 0], ["Sn", "4c", 0, 0.6115, 0.25], ["Sb", "4c", 0, 0.8856, 0.25], ["O", "4c", 0, 0.2548, 0.25]], "relaxed_in": "r²SCAN+rVV10", "starting_structure": "a calculated one from the Alexandria database"}, "values": {"sites": {"Sb": {"isomer_shift_mm_per_s": 1.44, "quadrupole_coupling_mm_per_s": 0.7, "Vzz_1e21_V_per_m2": 1.6, "asymmetry": 1.0, "contact_hyperfine_field_T": null}}}, "ground_state": {"method": "r²SCAN+rVV10", "program": "dft", "energy_above_hull_meV_per_atom": 99, "magnetic_order": "antiferromagnetic", "kind_of_order_is_decided_in_this_method": false}, "notes_on_the_results": {"notes": ["At Sb, a coarser mesh of k-points changes the quadrupole coupling by 0.06 mm/s.", "At Sb the asymmetry is so near 1 that the quadrupole coupling and Vzz have no sign.", "At Sb the calculation gives a contact hyperfine field of size 1.5 T.", "By Löwdin's projections, Sb's valence shell holds 1.46 s and 3.99 p electrons, of which the p orbital along the axis of Vzz holds 1.33 electrons, and the two across it 1.33 each on average. These counts move charge from anions to cations, so they compare only between sites with like neighbours, and to about 0.03 electron. In our tests an imbalance of under 0.2 electron followed the gradient poorly. In a few test crystals an s electron was worth about −19 mm/s of shift, and a p electron +1.", "The remaining notes are on the crystal's structure and ground state.", "The magnetic order is undecided, since the lowest states are too close to rank with confidence. DFT often gives a metal weak moments that the real one lacks, so this one's may not be real."]}, "run_times": {"this_property": ["r²SCAN+rVV10 single point with electric field gradients, 2 runs (28 atoms, spin-polarised): 82 s (60 k-points) and 1.9 min (150 k-points) on 16 vCPUs.", "r²SCAN+rVV10 single point (28 atoms, 100 k-points, spin-polarised): 2.3 min on 16 vCPUs (Intel Xeon).", "Together these used 89 vCPU-minutes."]}}